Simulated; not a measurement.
{"formula": "LaN", "space_group": "Fm-3m", "property": "sound speeds, the Debye temperature, and rough estimates of the thermal conductivity", "method": {"name": "Christoffel's equation for sound, starting from the crystal as relaxed in r²SCAN+D4", "program": "dft", "run_in": "r²SCAN+D4", "by_quantity": ["Debye temperature, longitudinal speed of sound, transverse speed of sound: r²SCAN+D4, from the elastic constants"], "in_general": "The elastic constants, from strained cells in the ground state's own method, give the speeds and the Debye temperature. Cahill's model gives the conductivity of a glass, and Slack's formula a rough one for the crystal, with no scattering calculated and the anharmonicity guessed from Poisson's ratio. In our test on 51 measured crystals, with r²SCAN's elastic constants, Slack's was typically off by a factor of 2.6, either way. The ground state's own program gives the stresses. Our own scripts fit the elastic constants to them, and apply the published formulas."}, "values": {"longitudinal_sound_speed_of_a_polycrystal_in_km/s": 5.81, "shear_sound_speed_of_a_polycrystal_in_km/s": 3.27, "Debye_mean_of_the_sound_speeds_in_km/s": 3.63, "highest_sound_speed_in_any_direction_in_km/s": 5.83, "lowest_sound_speed_in_any_direction_in_km/s": 3.23, "acoustic_impedance_of_a_polycrystal_in_MRayl": 39.8, "Debye_temperature_from_the_elastic_constants_in_K": 409, "least_lattice_thermal_conductivity_at_300_K_by_Cahill's_model_in_W/(m_K)": 0.87, "lattice_thermal_conductivity_at_300_K_by_Slack's_formula_in_W/(m_K)": 36.2}, "structure": {"cell": {"a": 5.291}, "sites": [["La", "4a", 0, 0, 0], ["N", "4b", 0.5, 0.5, 0.5]], "relaxed_in": "r²SCAN+D4", "starting_structure": "a measured one from the Crystallography Open Database"}, "notes_on_the_results": {"notes": ["Sound, from the elastic constants by the DFT code's r²SCAN+D4: in a polycrystal 5.81 km/s lengthwise and 3.27 in shear, from a bulk modulus of 134 GPa, a shear modulus of 73.1 GPa and a density of 6.86 g/cm³. Its acoustic impedance is 39.8 MRayl.", "The three waves' speeds in km/s are 5.78, 3.29 and 3.29 along a. Over all directions they range from 3.23 to 5.83.", "Debye temperature: 409 K, from a mean speed of 3.63 km/s, which is over the single crystal's directions and weights the slowest waves most.", "Cahill's model gives 0.87 W/(m K) at 300 K for the conductivity that its lattice would have as a glass, which is roughly the least that it could have.", "Slack's formula gives 36 W/(m K) at 300 K, for 2 atoms in the primitive cell and a Grüneisen parameter of 1.59, which is only guessed from Poisson's ratio, 0.27. No scattering of phonons was calculated.", "A scan of these strained cells with the program dftd4 found no sharp step in D4."]}, "run_times": {"this_calculation": ["r²SCAN+D4 relaxation in a fixed cell for the elastic constants, 2 runs (2 atoms, 22×22×22 k-mesh, 1 step): 6 s each on 16 vCPUs (AMD EPYC).", "r²SCAN+D4 relaxation in a fixed cell for the elastic constants (2 atoms, 22×22×22 k-mesh, 1 step): 9 s on 4 vCPUs (Intel Xeon).", "dftd4, D4 dispersion coefficients under strain (2 atoms): 1 s on 4 vCPUs (AMD EPYC).", "Together these used 3.9 vCPU-minutes."]}}